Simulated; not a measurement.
{"formula": "La(H2PO2)3·H2O", "space_group": "P-1", "property": "electric field gradients and quadrupole couplings", "method": {"name": "r²SCAN+rVV10", "program": "dft", "known_error": "In our tests on 74 crystals, 83 quadrupole couplings of various elements lay typically 10% from the measured ones, and within 25% four times in five, though small ones can be far off."}, "notes": ["The gradients are for atoms at rest. Vzz is the tensor's principal value of largest size. A coupling is the size of eQVzz/h, for the isotope's tabulated quadrupole moment Q (Stone, IAEA, INDC(NDS)-0833, 2021). A site's number counts its element's sites in the structure's order.", "Our tests had no ²H. Where water or a CH₃, NH₃ or NH₄ group turns, a measured coupling is an average, and can be far smaller.", "The remaining notes are on the crystal's structure and ground state.", "The gap in r²SCAN+rVV10 is typically 20 to 30% too narrow, by our tests."], "caution": "Some of these results are doubtful; see the notes after them.", "structure": {"cell": {"a": 7.145, "b": 7.957, "c": 8.731, "alpha": 109.88, "beta": 98.14, "gamma": 105.62}, "sites": [["La", "2i", 0.1554, 0.3156, 0.3743], ["H", "2i", 0.0575, 0.354, 0.8759], ["H", "2i", 0.1758, 0.9964, 0.5497], ["H", "2i", 0.1905, 0.792, 0.4672], ["H", "2i", 0.2276, 0.1691, 0.9146], ["H", "2i", 0.3537, 0.6525, 0.9204], ["H", "2i", 0.3702, 0.8848, 0.8314], ["H", "2i", 0.4486, 0.5672, 0.1255], ["H", "2i", 0.4529, 0.8622, 0.2522], ["P", "2i", 0.0345, 0.187, 0.9064], ["P", "2i", 0.3509, 0.6914, 0.7744], ["P", "2i", 0.4668, 0.7039, 0.2859], ["O", "2i", -0.0075, 0.221, 0.0774], ["O", "2i", 0.1353, 0.8692, 0.5502], ["O", "2i", 0.1167, 0.9783, 0.2432], ["O", "2i", 0.1485, 0.5703, 0.6482], ["O", "2i", 0.2865, 0.6322, 0.3477], ["O", "2i", 0.3252, 0.2419, 0.6037], ["O", "2i", 0.4712, 0.3391, 0.291]], "relaxed_in": "r²SCAN+rVV10", "starting_structure": "a calculated one from the Materials Project"}, "values": {"sites": {"La": {"Vzz_1e21_V_per_m2": 8.85, "asymmetry": 0.21, "Vzz_axis": "at 43° to its shortest bond (to O)", "isotope": "139La", "quadrupole_coupling_size_MHz": 44.1, "highest_NQR_line_MHz": 9.4}, "H1": {"Vzz_1e21_V_per_m2": 1.6, "asymmetry": 0.03, "isotope": "2H", "quadrupole_coupling_size_MHz": 0.111, "highest_NQR_line_MHz": 0.084}, "H2": {"Vzz_1e21_V_per_m2": 3.58, "asymmetry": 0.11, "isotope": "2H", "quadrupole_coupling_size_MHz": 0.247, "highest_NQR_line_MHz": 0.193}, "H3": {"Vzz_1e21_V_per_m2": 3.27, "asymmetry": 0.15, "isotope": "2H", "quadrupole_coupling_size_MHz": 0.226, "highest_NQR_line_MHz": 0.178}, "H4": {"Vzz_1e21_V_per_m2": 1.62, "asymmetry": 0.02, "isotope": "2H", "quadrupole_coupling_size_MHz": 0.112, "highest_NQR_line_MHz": 0.085}, "H5": {"Vzz_1e21_V_per_m2": 1.68, "asymmetry": 0.02, "isotope": "2H", "quadrupole_coupling_size_MHz": 0.116, "highest_NQR_line_MHz": 0.088}, "H6": {"Vzz_1e21_V_per_m2": 1.67, "asymmetry": 0.01, "isotope": "2H", "quadrupole_coupling_size_MHz": 0.116, "highest_NQR_line_MHz": 0.087}, "H7": {"Vzz_1e21_V_per_m2": 1.64, "asymmetry": 0.01, "isotope": "2H", "quadrupole_coupling_size_MHz": 0.113, "highest_NQR_line_MHz": 0.085}, "H8": {"Vzz_1e21_V_per_m2": 1.6, "asymmetry": 0.03, "isotope": "2H", "quadrupole_coupling_size_MHz": 0.111, "highest_NQR_line_MHz": 0.084}, "P1": {"Vzz_1e21_V_per_m2": 0.96, "asymmetry": 0.31}, "P2": {"Vzz_1e21_V_per_m2": -1.43, "asymmetry": 0.66}, "P3": {"Vzz_1e21_V_per_m2": 0.59, "asymmetry": 0.95}, "O1": {"Vzz_1e21_V_per_m2": 8.02, "asymmetry": 0.28, "isotope": "17O", "quadrupole_coupling_size_MHz": 4.97, "highest_NQR_line_MHz": 1.47}, "O2": {"Vzz_1e21_V_per_m2": -13.1, "asymmetry": 0.78, "isotope": "17O", "quadrupole_coupling_size_MHz": 8.12, "highest_NQR_line_MHz": 2.23}, "O3": {"Vzz_1e21_V_per_m2": 7.9, "asymmetry": 0.11, "isotope": "17O", "quadrupole_coupling_size_MHz": 4.89, "highest_NQR_line_MHz": 1.46}, "O4": {"Vzz_1e21_V_per_m2": 8.21, "asymmetry": 0.36, "isotope": "17O", "quadrupole_coupling_size_MHz": 5.08, "highest_NQR_line_MHz": 1.49}, "O5": {"Vzz_1e21_V_per_m2": 7.84, "asymmetry": 0.05, "isotope": "17O", "quadrupole_coupling_size_MHz": 4.85, "highest_NQR_line_MHz": 1.45}, "O6": {"Vzz_1e21_V_per_m2": 8.0, "asymmetry": 0.21, "isotope": "17O", "quadrupole_coupling_size_MHz": 4.95, "highest_NQR_line_MHz": 1.47}, "O7": {"Vzz_1e21_V_per_m2": 8.19, "asymmetry": 0.23, "isotope": "17O", "quadrupole_coupling_size_MHz": 5.07, "highest_NQR_line_MHz": 1.5}}}, "ground_state": {"method": "r²SCAN+rVV10", "program": "dft", "energy_above_hull_meV_per_atom": 54, "magnetic_order": "none"}, "notes_on_the_results": {"notes": ["Where the asymmetry is near 1, Vzz's sign and axis say little."]}, "run_times": {"this_property": ["r²SCAN+rVV10 single point with electric field gradients (38 atoms, 96 k-points): 18 s on 16 vCPUs (AMD EPYC)."]}}